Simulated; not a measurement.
{"formula": "Sc6Ag2Al", "space_group": "Immm", "property": "orbital make-up of the electronic states", "method": {"name": "r²SCAN, with Löwdin's projections of the states", "program": "our DFT code", "known_error": "In our tests on 61 crystals, our DFT code and VASP agreed within 0.05 eV on a centre and 1 point on a share nine times in ten, but another choice of orbitals often changes a share by 10 to 60% of itself, and typically moves a centre by 0.1 eV, or by 0.3 for an early metal's d and 0.7 for a metal's p."}, "notes": ["Our DFT code projects the states on free atoms' orbitals, made orthogonal by Löwdin's method, and our own script averages over energy, so counts and shares are approximate.", "A shell's centre is the mean energy of the middle 80% of its filled states, over all its element's atoms, and its marks are the means around their 10% and 90% points. Its count includes its share of the bonds, so a formally empty shell has one too.", "Energies are from the Fermi level, and states are counted down to −12 eV, or −17 for Sc 3d and Al 3p. A shell may have gaps between its marks, so its centre is a mean and needn't be a level. Weight in a distant band can pull a mark far out, and the centre too.", "Densities of states are of both spins, and are converged to about 5%, except beside narrow peaks and in dips. Those at the Fermi level are averaged over about 0.1 eV, so beside a steep edge they take in its tail.", "The rest of the states lies in shells that aren't named, such as most elements' outer s, or in no orbital, as between the atoms. Most metals' empty p shells aren't projected on, so their neighbours' counts and shares take in part of that weight.", "The d shell of Sc is wide enough to take in part of the neighbours' states, so its weight in the filled states and at the Fermi level can be too high."], "caution": "The crystal's structure or ground state is in some doubt; see the notes after the results.", "structure": {"cell": {"a": 8.988, "b": 9.391, "c": 9.424}, "sites": [["Sc", "8l", 0, 0.1751, 0.2288], ["Sc", "8m", 0.3202, 0, 0.2711], ["Sc", "8n", 0.3006, 0.2479, 0], ["Ag", "4e", 0.1501, 0, 0], ["Ag", "4g", 0, 0.3593, 0], ["Al", "2b", 0, 0.5, 0.5], ["Al", "2c", 0.5, 0.5, 0]], "relaxed_in": "r²SCAN", "starting_structure": "a calculated one from the Alexandria database"}, "values": {"filled_shells": {"Sc 3d": {"electrons_per_atom": 1.8, "centre_eV": -1.18, "lower_mark_eV": -4.0, "upper_mark_eV": -0.2}, "Ag 4d": {"electrons_per_atom": 9.7, "centre_eV": -5.7, "lower_mark_eV": -6.3, "upper_mark_eV": -5.1}, "Al 3p": {"electrons_per_atom": 2.9, "centre_eV": -2.07, "lower_mark_eV": -3.9, "upper_mark_eV": -0.8}}, "states_at_the_fermi_level_per_eV_per_atom": 0.81, "mean_states_per_eV_per_atom_in_ranges_from_the_fermi_level": {"−1.5 to 0 eV": 0.84, "−0.3 to 0 eV": 0.92, "0 to 0.3 eV": 1.12, "0 to 1.5 eV": 1.37}, "shares_at_the_fermi_level_percent": {"Sc 3d": 79, "Al 3p": 3, "Ag 4d": 2, "the rest": 17}, "states_at_the_fermi_level_per_eV_per_atom_of_its_element": {"Sc 3d": 0.95, "Ag 4d": 0.061, "Al 3p": 0.24}}, "ground_state": {"method": "r²SCAN", "program": "our DFT code", "energy_above_hull_meV_per_atom": 73, "magnetic_order": "ferromagnetic", "kind_of_order_is_decided_in_this_method": false}, "notes_on_the_results": {"notes": ["Within 1.5 eV of the Fermi level the density of states, per eV and atom and averaged over about 0.1 eV, is highest (1.83) at +1.10 eV. Within 1.5 eV of the Fermi level it is lowest (0.48) at the lower end of that range.", "The remaining notes are on the crystal's structure and ground state.", "The magnetic order is undecided, since the lowest states are too close to rank with confidence. DFT often gives a metal weak moments that the real one lacks, so this one's may not be real."]}, "run_times": {"this_property": ["Our DFT code, r²SCAN single point with density of states (18 atoms, 6×6×6 k-mesh, 10×10×10 k-mesh for the density of states, spin-polarised): 5.6 min on 16 vCPUs (Intel Xeon)."]}}